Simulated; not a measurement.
{"formula": "Ti6PtIn", "space_group": "Pm-3", "property": "magnetic ground state among collinear orders", "method": {"name": "r²SCAN", "program": "dft", "known_error": "On metals with no moment on V to Ni or in an f shell in our tests, it told rightly whether a magnet has a net moment or is an antiferromagnet in 4 of 7, gave moments to 7 of 18 that have no magnetic order, and made weak magnets' moments several times too large. Its competing phases and elements may have used any of our builds. Put on one zero, their energies agreed within 0.13 meV per atom in nine of ten, but about one magnetic run in fifty ended in another state."}, "notes": ["The moments are spins alone, and a site's is that within a sphere whose radius is about 0.4 of its atom's shortest bond.", "The values with spin–orbit coupling rest on a further run, with no atom moved and the spins started along c. All the others leave it out."], "caution": "Some of these results are doubtful; see the notes after them.", "values": {"magnetic_order": "antiferromagnetic", "kind_of_order_is_decided_in_this_method": false, "net_moment_μB_per_formula_unit": 0.0, "site_moments_μB": {"Ti": [0.31, -0.31]}, "with_spin_orbit": {"sizes_of_spin_moments_μB": {"Ti": 0.3}}, "without_it_on_the_same_k_points": {"sizes_of_spin_moments_μB": {"Ti": 0.31}}, "list_of_orders": [{"order": "the ground state's order (spins opposed in all of the Ti–Ti pairs at 2.66 Å)", "energy_meV_per_magnetic_atom": -2.6}, {"order": "no moments", "energy_meV_per_magnetic_atom": 0}]}, "structure": {"cell": {"a": 5.128}, "sites": [["Ti", "6f", 0.2389, 0, 0.5], ["Pt", "1a", 0, 0, 0], ["In", "1b", 0.5, 0.5, 0.5]], "relaxed_in": "r²SCAN", "starting_structure": "a calculated one from the Open Quantum Materials Database"}, "ground_state": {"method": "r²SCAN", "program": "dft", "energy_above_hull_meV_per_atom": 31}, "notes_on_the_results": {"notes": ["By their coarse meshes of k-points, the list's energies can be several meV off.", "The magnetic order is undecided, since the lowest states are too close to rank with confidence. The values are for one of them. Spins are parallel out to 2.45 Å, and opposed in all of the Ti–Ti pairs at 2.68 Å and in half at 3.14 Å. The spins form (111) layers 1.5 Å apart, two up and two down. DFT often gives a metal weak moments that the real one lacks, so this one's may not be real.", "This is the lowest state found from eight collinear starts. The list's distances and energies, per Ti, are from rougher runs with fewer k-points, on the structure relaxed from parallel spins. With the two compared states relaxed and with the full k-points, this state lies 3.0 meV per Ti below the state without moments."]}}